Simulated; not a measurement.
{"formula": "ZnS2", "space_group": "Pa-3", "property": "an insulator's quasiparticle gap, as photoemission measures it", "method": {"name": "G₀W₀, starting from the crystal as relaxed in r²SCAN", "program": "dft", "settings": {"start": "PBE"}, "as_run": ["G₀W₀ from PBE, by the DFT code, on the structure that r²SCAN relaxed in the DFT code, with the screening's full dependence on frequency and without spin–orbit coupling or phonons."], "by_quantity": ["band gap, least direct gap: G₀W₀ from PBE"], "in_general": "One step of many-body perturbation theory corrects a starting functional's band edges for screened exchange and correlation. Excitons, phonons and spin–orbit coupling, which usually lower absorption edges, are left out. Started from r²SCAN it averaged 0.1 eV above 24 simple solids' measured gaps, and started from HSE06 0.3, scattering by 0.2. From r²SCAN, shallow filled d levels left gaps too narrow, by 1.4 eV in CuCl and 0.5 in ZnO, probably partly because our basis is incomplete. The DFT code calculates the quasiparticle levels. Our own scripts extrapolate them in plane waves and k-points, interpolate the corrections onto the crystal's denser bands, and for heavy atoms may estimate spin–orbit coupling from its effect in r²SCAN.", "caveats": ["One step of GW depends on its start. From PBE it usually leaves gaps too narrow, most with shallow filled d levels, or where it more than doubles PBE's gap."]}, "notes": ["G₀W₀ from PBE, by the DFT code, on the structure that r²SCAN relaxed in the DFT code, with the screening's full dependence on frequency and without spin–orbit coupling or phonons."], "caution": "Some of these results are doubtful; see the notes after them.", "values": {"band_gap_by_G₀W₀_from_PBE_in_eV": 2.45, "least_direct_gap_by_G₀W₀_from_PBE_in_eV": 2.89, "excess_of_the_least_direct_gap_over_the_band_gap_by_G₀W₀_from_PBE_in_eV": 0.44}, "structure": {"cell": {"a": 5.949}, "sites": [["Zn", "4a", 0, 0, 0], ["S", "8c", 0.3994, 0.3994, 0.3994]], "relaxed_in": "r²SCAN", "starting_structure": "a calculated one from the Materials Project"}, "notes_on_the_results": {"notes": ["Band gap by G₀W₀: 2.45 eV, indirect, from Γ to a point near k = (0.23, 0.23, 0.23). The least direct gap is 2.89 eV, at Γ. Here k is in the reciprocal axes of the conventional cell.", "In PBE, G₀W₀'s two edge states lie 1.41 eV apart. With bare exact exchange in place of PBE's exchange and correlation they would lie 8.7 eV apart, so screening takes back 6.2 eV. The quasiparticles' weights Z are 0.76 at the top and 0.77 at the bottom.", "Convergence: 32 k-points, with the screening and the empty bands cut off at 100 eV, give an unconverged 2.40 eV. Extrapolating the mesh, from 16 and 32 points, changes that by +0.03 eV. Extrapolating the basis, by runs with harder PAW files and cutoffs of up to 260 eV on a coarser mesh, and by a remainder that is fitted to higher cutoffs in small cells, changes it by +0.02 eV. An edge lies between the mesh's points, where the correction is interpolated. The numerical error is about ±0.08 eV, mostly from interpolating between the mesh's k-points.", "Spin–orbit coupling changes r²SCAN's gap by under 0.02 eV."], "on_the_method": {"caveats": ["An edge lies between the mesh's points, where the correction is interpolated. The numerical error is about ±0.08 eV, mostly from interpolating between the mesh's k-points."], "uncertainty_of_the_calculation": {"band gap": "0.08 eV"}}}, "run_times": {"this_calculation": ["G₀W₀@PBE quasiparticle energies with their ground state, 6 runs (12 atoms): from 19 s (4 k-points, 526 bands, 100 eV screening cutoff) to 8.5 min (4 k-points, 2,068 bands, 260 eV screening cutoff) on 4 vCPUs (AMD EPYC), summing to 14 min.", "r²SCAN single point with band energies, 2 runs (12 atoms, 54 k-points): 3 s (bands at 3 k-points) and 3 s (bands at 2 k-points) on 4 vCPUs (AMD EPYC).", "r²SCAN+SOC single point with band energies (12 atoms, 54 k-points, with a search for the band edges over many further k-points): 6 s on 16 vCPUs (AMD EPYC).", "Together these used 59 vCPU-minutes."]}}